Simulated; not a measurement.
{"formula": "Ni4AlSi3", "space_group": "R3", "property": "orbital make-up of the electronic states", "method": {"name": "r²SCAN, with Löwdin's projections of the states", "program": "our DFT code", "known_error": "In our tests on 61 crystals, our DFT code and VASP agreed within 0.05 eV on a centre and 1 point on a share nine times in ten, but another choice of orbitals often changes a share by 10 to 60% of itself, and typically moves a centre by 0.1 eV, or by 0.3 for an early metal's d and 0.7 for a metal's p."}, "notes": ["Our DFT code projects the states on free atoms' orbitals, made orthogonal by Löwdin's method, and our own script averages over energy, so counts and shares are approximate.", "A shell's centre is the mean energy of the middle 80% of its filled states, over all its element's atoms, and its marks are the means around their 10% and 90% points. Its count includes its share of the bonds, so a formally empty shell has one too.", "Energies are from the Fermi level, and states are counted down to −12 eV, or −17 for Al 3p and Si 3p. A shell may have gaps between its marks, so its centre is a mean and needn't be a level. Weight in a distant band can pull a mark far out, and the centre too.", "Densities of states are of both spins, and are converged to about 5%, except beside narrow peaks and in dips. Those at the Fermi level are averaged over about 0.1 eV, so beside a steep edge they take in its tail.", "The rest of the states lies in shells that aren't named, such as most elements' outer s, or in no orbital, as between the atoms. Most metals' empty p shells aren't projected on, so their neighbours' counts and shares take in part of that weight."], "structure": {"cell": {"a": 6.287, "c": 7.885}, "sites": [["Ni", "3a", 0, 0, 0], ["Ni", "9b", 0.0249, 0.2612, 0.4574], ["Al", "3a", 0, 0, 0.6924], ["Si", "9b", 0.0982, 0.7041, 0.8954]], "relaxed_in": "r²SCAN", "starting_structure": "a calculated one, made by putting other elements into a structure from the Materials Project or the Crystallography Open Database and relaxing it with the learned potential PET-OMat"}, "values": {"filled_shells": {"Ni 3d": {"electrons_per_atom": 8.9, "centre_eV": -3.21, "lower_mark_eV": -5.1, "upper_mark_eV": -1.7}, "Al 3p": {"electrons_per_atom": 2.4, "centre_eV": -5.73, "lower_mark_eV": -11.5, "upper_mark_eV": -1.7}, "Si 3p": {"electrons_per_atom": 3.0, "centre_eV": -5.71, "lower_mark_eV": -10.0, "upper_mark_eV": -1.9}}, "states_at_the_fermi_level_per_eV_per_atom": 0.24, "mean_states_per_eV_per_atom_in_ranges_from_the_fermi_level": {"−1.5 to 0 eV": 0.26, "−0.3 to 0 eV": 0.22, "0 to 0.3 eV": 0.31, "0 to 1.5 eV": 0.35}, "shares_at_the_fermi_level_percent": {"Ni 3d": 53, "Si 3p": 24, "Al 3p": 8, "the rest": 16}, "states_at_the_fermi_level_per_eV_per_atom_of_its_element": {"Ni 3d": 0.26, "Al 3p": 0.15, "Si 3p": 0.15}}, "ground_state": {"method": "r²SCAN", "program": "our DFT code", "energy_above_hull_meV_per_atom": 39, "magnetic_order": "none"}, "notes_on_the_results": {"notes": ["Within 1.5 eV of the Fermi level the density of states, per eV and atom and averaged over about 0.1 eV, is highest (0.46) at −0.60 eV. It stays above half of that from −0.97 to −0.28 eV. Within 1.5 eV of the Fermi level it is lowest (0.11) at −1.35 eV."]}, "run_times": {"this_property": ["Our DFT code, r²SCAN single point with density of states (8 atoms, 8×8×8 k-mesh, 15×15×15 k-mesh for the density of states): 28 s on 16 vCPUs (AMD EPYC)."]}}